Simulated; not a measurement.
{"formula": "Mg13Fe", "space_group": "C2/m", "property": "magnetic ground state among collinear orders", "method": {"name": "r²SCAN", "program": "dft", "known_error": "On metals of V to Ni other than oxides and halides in our tests, it told rightly whether a magnet has a net moment or is an antiferromagnet in 82 of 96, made strong magnets' net moments 14% too large on average, and gave moments to 13 of 22 that have no magnetic order. Its competing phases and elements may have used any of our builds. Put on one zero, their energies agreed within 0.13 meV per atom in nine of ten, but about one magnetic run in fifty ended in another state."}, "notes": ["The moments are spins alone, and a site's is that within a sphere whose radius is about 0.4 of its atom's shortest bond.", "A label such as Mg1 counts that element's sites, in the structure's order.", "r²SCAN puts the magnetic metals Cr, Fe and Co too low in energy beside many of their compounds, so one that has been made can seem unstable, most of all where that element is among its competing phases.", "Plain r²SCAN's moments in the antiferromagnetic metals that we tested were about right where the measured ones are large, but 1 to 2 μB too high where those are about 2 μB or less. Plain r²SCAN also gives moments, small or large, to many metals that have no magnetic order."], "caution": "Some of these results are doubtful; see the notes after them.", "structure": {"cell": {"a": 12.547, "b": 8.764, "c": 5.638, "beta": 101.66}, "sites": [["Mg", "2a", 0, 0, 0], ["Mg", "4i", 0.216, 0, 0.3691], ["Mg", "4i", 0.3888, 0, 0.0903], ["Mg", "8j", 0.0777, 0.2915, 0.3152], ["Mg", "8j", 0.1718, 0.1715, 0.809], ["Fe", "2c", 0, 0, 0.5]], "relaxed_in": "r²SCAN", "starting_structure": "a guess, made by putting other elements into another crystal's structure, and relaxing or resizing it with learned potentials"}, "values": {"magnetic_order": "antiferromagnetic", "kind_of_order_is_decided_in_this_method": true, "net_moment_μB_per_formula_unit": 0.0, "site_moments_μB": {"Mg1": [0.06, -0.06], "Mg5": [0.02, -0.02], "Fe": [2.8, -2.8]}, "list_of_orders": [{"order": "the ground state's order (spins opposed in none of the Fe–Fe pairs at 5.67 Å and half at 7.64 Å)", "energy_meV_per_magnetic_atom": -36}, {"order": "spins opposed in none of the Fe–Fe pairs at 5.67 Å and all at 7.64 Å", "energy_meV_per_magnetic_atom": -21}, {"order": "spins opposed in all of the Fe–Fe pairs at 5.67 Å and all at 7.64 Å", "energy_meV_per_magnetic_atom": -17.7}, {"order": "spins opposed in all of the Fe–Fe pairs at 5.67 Å and half at 7.64 Å", "energy_meV_per_magnetic_atom": -7.6}, {"order": "parallel spins", "energy_meV_per_magnetic_atom": 0}]}, "ground_state": {"method": "r²SCAN", "program": "dft", "energy_above_hull_meV_per_atom": 72}, "notes_on_the_results": {"notes": ["By their coarse meshes of k-points, the list's energies can be several meV off.", "Spins are parallel out to 5.64 Å, and opposed in half of the Fe–Fe pairs at 7.65 Å and in half at 8.72 Å. The spins form alternating (110) layers, 7.1 Å apart.", "This is the lowest state found from seven collinear starts. The list's distances and energies, per Fe, are from rougher runs with fewer k-points, on the structure relaxed from parallel spins. With the two compared states relaxed and with the full k-points, this state lies 28 meV per Fe below parallel spins. The list leaves out further states, from +0.2 up.", "By our own fit to the orders' energies, the couplings compete. So a non-collinear order, which this search leaves out, may be lower.", "In its magnetic order, a distortion strains the crystal by up to 0.9% and shifts atoms by up to 0.03 Å, which is averaged out in the structure that is given."]}}